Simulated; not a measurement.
{"formula": "ScMo", "space_group": "Imma", "property": "plasma frequency and Fermi velocity", "method": {"name": "r²SCAN", "program": "The DFT code and BoltzTraP2 26.3.1", "known_error": "In our tests on 28 metals, its plasma frequencies missed the measured ones by 13% in the median and were mostly too high, most of all in the magnets Fe and FeSn, at 1.7 and 2.6 times the measured."}, "notes": ["BoltzTraP2 interpolated the bands from 438 irreducible k-points. The sums over the Fermi surface are at 300 K, without spin–orbit coupling. The plasma frequency is Drude's, unscreened. All electrons are taken to have one mean free path λ, which isn't calculated. Correlations that make electrons heavier are left out."], "caution": "The crystal's structure or ground state is in some doubt; see the notes after the results.", "structure": {"cell": {"a": 3.327, "b": 4.845, "c": 9.515}, "sites": [["Sc", "4e", 0, 0.25, 0.1108], ["Mo", "4e", 0, 0.25, 0.6559]], "relaxed_in": "r²SCAN", "starting_structure": "a calculated one from the Alexandria database"}, "values": {"plasma_frequency_eV": 4.04, "rms_fermi_velocity_1e5_m_per_s": 3.44, "resistivity_times_mean_free_path_1e-16_ohm_m2": 11.4, "lowest_plasma_frequency_eV": 2.72, "highest_plasma_frequency_eV": 4.81, "resistivity_times_mean_free_path_along_best_axis_1e-16_ohm_m2": 8.31, "resistivity_times_mean_free_path_along_worst_axis_1e-16_ohm_m2": 24.6}, "ground_state": {"method": "r²SCAN", "program": "dft", "energy_above_hull_meV_per_atom": 67, "magnetic_order": "none"}, "notes_on_the_results": {"notes": ["The plasma frequency is 4.81 eV along a, 4.31 along b and 2.72 along c, with a root mean square of 4.04. On their own k-mesh, these sums have 1.01 states per eV and atom at the Fermi level.", "The resistivity times λ is 8.31 × 10⁻¹⁶ Ω m² along a, 9.76 along b and 24.6 along c, with a harmonic mean of 11.4.", "The remaining notes are on the crystal's structure and ground state.", "Another structure of this formula, one from Alexandria in space group P4/nmm, lies 48 meV per atom below the crystal."]}, "run_times": {"this_property": ["r²SCAN single point with band energies, 3 runs (4 atoms, 512 k-points): from 11 s (bands at 159 k-points) to 19 s (bands at 438 k-points) on 4 vCPUs, summing to 46 s.", "BoltzTraP2, band interpolation and Boltzmann transport, 2 runs (4 atoms, 4 bands): 5 s (159 irreducible k-points) and 5 s (438 irreducible k-points) on 4 vCPUs (AMD EPYC).", "Together these used 3.7 vCPU-minutes."]}}